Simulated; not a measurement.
{"material": "A monolayer of Sn₂STe (Sn and S above, Sn and Te below), of SnS's type", "series": ["Monolayers of SnS's type, with X and S above, X and Te below: the element X changes", "Monolayers of SnS's type, with Sn and X above, Sn and Te below: the element X changes", "Monolayers of SnS's type, with Sn and S above, Sn and X below: the element X changes"], "method": "Plane-wave PAW DFT in VASP, with static nuclei and a dipole correction, for a free-standing layer. It's relaxed in r²SCAN+rVV10 at 500 eV and 10×10 k-points, and everything is relaxed again in each of r²SCAN, PBEsol and LDA. In LDA, in which some of its forms have small gaps, the energies of its path and forms are instead from single points on those structures, with 20×20 k-points. The polar form's lattice is relaxed. HSE06 gives single points on the r²SCAN+rVV10 structures, at 350 eV and 8×8 k-points. Levels are generalised Kohn–Sham ones, on the mesh and the lines of symmetry, or for HSE06 on its mesh and at the main method's edges and valleys. Spin–orbit coupling is left out unless it's named, and starts with spin were tried in r²SCAN+rVV10. The layer's type of structure is assumed, and it may never have been made in that form. The polar form is tested by shaking it and relaxing it again without symmetry, in one cell. A reversal is the same in every cell, on the polar form's lattice. Its path is a climbing-image elastic band without symmetry, by way of the lowest of several forms that lie midway between the polarities. Any other of those that lies under that band's top gets a band too, and the lowest top, to within 1%, is the barrier. It's tested for a lower way beside it, by its curvatures or, if it's a midway form, by a shake. HSE06's barrier is only the highest of its energies at the summits and wells of r²SCAN+rVV10's path, and not its own saddle's. Real layers switch by nuclei and moving walls, so the barrier gives no coercive field or Curie temperature. The FFT grids are set by hand, so that compared runs share them, and VASP warns wherever one is under its accurate size.", "definitions": "The layer has two puckered planes, in a rectangular cell of 4 atoms. Its polar shift is the metals' along x (armchair), against the chalcogens that they face across the layer. The polarisation is the dipole per area, from Berry phases on the straight way from no shift, and the effective charge is a metal's share of that dipole over the shift. The potential's step is the electrostatic potential in the vacuum above less that below, and so is positive where the dipole points up. An electron's vacuum level is that much higher below than above. The barrier is the top of the path over the polar form, with that form's lattice held. A free lattice could instead turn its polar axis by way of the form with the shift along the diagonal, which lies far lower.", "known_errors": ["Against measurements, r²SCAN+rVV10's mean absolute error, as a share of their mean, is 0.4% for lattice constants (16 values; 8% in changes between like cases, with 15 of 16 the right way; mark met); 21% for polar displacements in the types of NbOI₂ and CuInP₂S₆ (8 values, mostly too low; 33% in changes between like cases, with 5 of 5 the right way; mark missed); 5% for the metals' pairing in NbOI₂'s type (3 values, mostly too high; 16% in changes between like cases, with 3 of 3 the right way; mark met); and it's right on whether one cell is polar, antipolar or centred for 17 of 17 compounds (mark met). The marks are our own, and were set beforehand. Nearly all those measurements are of bulk crystals, and some at room temperature. They don't include the lattices of SnS, SnSe, GeS or GeSe, on which the methods differ far more.", "Polarisations and barriers weren't checked against measurements. In an early sample of these monolayers, r²SCAN+rVV10's barriers differ from the RPA's by 4.6% (4 cases, mostly above, and 8% at worst). A barrier depends steeply on the lattice. Repeats with other shakes and four times the search found no lower form, and moved the relaxed barriers by up to 0.2 meV a cell in SnS, GeSe and In₂Se₃, and 2.5 meV (0.9%) in CuInP₂S₆.", "In an early sample, Quantum ESPRESSO differs from VASP by 0.1% (2 cases, mostly below, and 0.8% at worst) in the polarisation, and 3.0% (2 cases, and 47% at worst) in the barrier. Each such percentage is the sum of the differences' sizes over the sum of the values'. A later case can differ by more than the sample's worst.", "Band edges and gaps weren't checked against measurements. These methods' gaps, HSE06's included, are usually under a free layer's quasiparticle gap."], "doubts": ["Some of these results are doubtful; see the notes after them."], "verdict": {"r²SCAN+rVV10": "The polar form is a local minimum.", "r²SCAN": "The polar form is a local minimum.", "PBEsol": "The polar form is a local minimum.", "LDA": "The polar form is a local minimum.", "methods_agree_on_whether_it_has_a_stable_polar_form": "yes"}, "form_relaxed_from_a_polar_start": {"r²SCAN+rVV10": {"lattice_A": [4.7, 4.212], "thickness_A": 2.84, "polar_shift_A": 0.455}, "r²SCAN": {"lattice_A": [4.811, 4.203], "thickness_A": 2.86, "polar_shift_A": 0.522}, "PBEsol": {"lattice_A": [4.496, 4.247], "thickness_A": 2.87, "polar_shift_A": 0.316}, "LDA": {"lattice_A": [4.441, 4.212], "thickness_A": 2.86, "polar_shift_A": 0.302}, "r²SCAN+rVV10_bonds_A": ["Sn: 1 S at 2.57, 2 Te at 2.98, 2 Te at 3.33", "Sn: 2 S at 2.71, 1 Te at 2.91, 2 S at 3.70"], "polarisation_pC_per_m": {"r²SCAN+rVV10": 336.0, "r²SCAN": 365.0, "PBEsol": 250.0, "LDA": 254.0, "HSE06": 332.0}, "effective_charge_e": {"r²SCAN+rVV10": 4.6, "r²SCAN": 4.4, "PBEsol": 4.7, "LDA": 4.9, "HSE06": 4.5}, "potential's_step_V": {"r²SCAN+rVV10": 0.036, "r²SCAN": 0.04, "PBEsol": 0.042, "LDA": 0.02, "HSE06": 0.079}, "gap_eV": {"r²SCAN+rVV10": 1.059, "r²SCAN": 1.139, "PBEsol": 0.681, "PBEsol with spin–orbit coupling": 0.577, "LDA": 0.609, "HSE06": 1.232}, "valence_and_conduction_edges_against_the_vacuum_above_eV": {"r²SCAN+rVV10": [-4.35, -3.291], "r²SCAN": [-4.44, -3.3], "PBEsol": [-4.099, -3.418], "PBEsol with spin–orbit coupling": [-4.06, -3.483], "LDA": [-4.232, -3.624], "HSE06": [-4.385, -3.154]}, "their_places": {"r²SCAN+rVV10": ["0.82 of the way from Γ to X", "0.89 of the way from Γ to Y"], "PBEsol with spin–orbit coupling": ["0.78 of the way from Γ to X", "0.16 of the way from X to S"], "HSE06": ["0.82 of the way from Γ to X", "0.89 of the way from Γ to Y"]}}, "other_forms'_energies_on_that_lattice_meV_per_cell": {"with no polar shift": {"r²SCAN+rVV10": 263.5, "r²SCAN": 352.15, "PBEsol": 102.32, "LDA": 89.57, "HSE06": 261.3}, "with the shift turned along y": {"r²SCAN+rVV10": 183.79, "r²SCAN": 258.76, "PBEsol": 59.75, "LDA": 53.42}, "with the cell's two metals shifted opposite ways": {"r²SCAN+rVV10": "relaxes to the polar form", "r²SCAN": "relaxes to the polar form", "PBEsol": "relaxes to the polar form", "LDA": "relaxes to the polar form"}, "relaxed from a start with the two planes slid opposite ways, and the metals close together between the chalcogens": {"r²SCAN+rVV10": 40.48, "r²SCAN": 25.93, "PBEsol": 91.41, "LDA": 100.81}}, "other_forms'_energies_on_their_own_lattices_meV_per_cell": {"with no polar shift": {"r²SCAN+rVV10": 146.58, "r²SCAN": 173.75, "PBEsol": 64.34, "LDA": 56.2}, "with the shift along the diagonal": {"r²SCAN+rVV10": 52.37, "r²SCAN": 64.02, "PBEsol": 20.47, "LDA": 18.61}}, "reversal_with_the_lattice_held": {"barrier_meV_per_cell": {"r²SCAN+rVV10": 183.79, "r²SCAN": 258.76, "PBEsol": 59.74, "LDA": 53.36, "HSE06": 186.68}, "methods_agree_that_the_top_is_above_the_polar_form": "yes", "route": {"r²SCAN+rVV10": "By the form with the shift turned along y, which is its top to within 0.5 meV.", "r²SCAN": "By the form with the shift turned along y, which is its top to within 0.5 meV.", "PBEsol": "Relaxed along its whole length. At its top the shift is turned along y.", "LDA": "Relaxed along its whole length. At its top the shift is turned along y."}, "r²SCAN+rVV10_path": {"note": "The second half is the first one's image.", "distance_over_all_atoms_A": [0.0, 0.16, 0.3, 0.44, 0.59, 0.75], "energy_meV_per_cell": [0.0, 20.2, 72.1, 128.2, 169.9, 183.8], "polar_shift_A": [0.46, 0.41, 0.33, 0.24, 0.13, 0.0], "bonds_at_the_top_A": ["Sn: 1 S at 2.54, 2 Te at 3.11, 2 Te at 3.21", "Sn: 2 S at 2.82, 1 Te at 2.88, 2 S at 3.56"], "largest_force_left_at_the_top_eV_per_A": 0.001}}, "other_forms_in_larger_cells": {"search": "The learned potential PET-MAD relaxed 96 shaken starts in cells of 1×1, 2×1, 1×2, 3×1 and 2×2, on the polar form's lattice. r²SCAN+rVV10 then roughly relaxed its lowest other forms, which can lead back to one that is listed above.", "r²SCAN+rVV10": [{"cell": "2×2", "energy_over_the_polar_form_meV_per_cell": 13.0, "space_group_within_0.1_A": "Cmm2", "size_of_its_step_V": 0.01, "thickness_A": 2.85}, {"cell": "2×2", "energy_over_the_polar_form_meV_per_cell": 31.0, "space_group_within_0.1_A": "Cmm2", "size_of_its_step_V": 0.0, "thickness_A": 2.9}]}, "r²SCAN+rVV10_structure_relaxed_from_a_polar_start": {"cell_A": [[4.6997, 0.0, 0.0], [0.0, 4.2119, 0.0], [0.0, 0.0, 17.0]], "fractional_positions": {"Sn": "0.1355 0.0000 0.5840; 0.5515 0.5000 0.4172", "S": "0.4918 0.5000 0.5672", "Te": "0.0014 0.0000 0.4167"}}, "notes_on_the_results": {"doubts": ["In r²SCAN+rVV10, r²SCAN and LDA the gap closes with no polar shift or at the top, so those energies depend more on the k-mesh."]}, "run_times": ["r²SCAN+rVV10 relaxation in VASP, 2 runs (4 atoms): 544 to 689 s each on 8 vCPUs (AMD EPYC, Intel Xeon).", "r²SCAN+rVV10 relaxation in VASP, 9 runs (4 atoms): 382 to 1,299 s each on 16 vCPUs (AMD EPYC, Intel Xeon).", "r²SCAN+rVV10 single point and bands in VASP (4 atoms): 190 s on 32 vCPUs (AMD EPYC).", "r²SCAN+rVV10 elastic band in VASP, 2 runs (4 atoms): 170 to 2,075 s each on 32 vCPUs (AMD EPYC).", "r²SCAN+rVV10 Berry phases in VASP (4 atoms): 384 s on 32 vCPUs (Intel Xeon).", "r²SCAN relaxation in VASP, 10 runs (4 atoms): 289 to 1,850 s each on 16 vCPUs (AMD EPYC, Intel Xeon).", "r²SCAN single point and bands in VASP (4 atoms): 120 s on 32 vCPUs (AMD EPYC).", "r²SCAN relaxation in VASP (4 atoms): 360 s on 8 vCPUs (AMD EPYC).", "r²SCAN elastic band in VASP (4 atoms): 769 s on 32 vCPUs (AMD EPYC).", "r²SCAN Berry phases in VASP (4 atoms): 446 s on 32 vCPUs (AMD EPYC).", "PBEsol relaxation in VASP, 9 runs (4 atoms): 83 to 426 s each on 8 vCPUs (AMD EPYC, Intel Xeon).", "PBEsol single point and bands in VASP (4 atoms): 102 s on 16 vCPUs (AMD EPYC).", "PBEsol single point and bands with spin–orbit coupling in VASP (4 atoms): 297 s on 32 vCPUs (AMD EPYC).", "PBEsol relaxation in VASP, 2 runs (4 atoms): 281 to 617 s each on 16 vCPUs (AMD EPYC).", "PBEsol elastic band in VASP (4 atoms): 966 s on 32 vCPUs (Intel Xeon).", "PBEsol Berry phases in VASP (4 atoms): 343 s on 16 vCPUs (AMD EPYC).", "LDA relaxation in VASP, 9 runs (4 atoms): 59 to 494 s each on 8 vCPUs (AMD EPYC, Intel Xeon).", "LDA single point and bands in VASP (4 atoms): 107 s on 16 vCPUs (Intel Xeon).", "LDA relaxation in VASP, 2 runs (4 atoms): 261 to 623 s each on 16 vCPUs (AMD EPYC).", "LDA elastic band in VASP (4 atoms): 1,051 s on 32 vCPUs (Intel Xeon).", "LDA Berry phases in VASP (4 atoms): 237 s on 16 vCPUs (Intel Xeon).", "LDA single points in VASP, 9 runs (4 atoms): 82 to 191 s each on 16 vCPUs (AMD EPYC, Intel Xeon).", "LDA single points in VASP, 9 runs (4 atoms): 61 to 116 s each on 32 vCPUs (AMD EPYC, Intel Xeon).", "HSE06 single point in VASP, 3 runs (4 atoms): 1,072 to 2,343 s each on 32 vCPUs (AMD EPYC).", "r²SCAN+rVV10 single points with spin in VASP, 2 runs (4 atoms): 502 to 582 s each on 16 vCPUs (AMD EPYC).", "HSE06 Berry phases in VASP (4 atoms): 953 s on 16 vCPUs (AMD EPYC).", "a search for other forms with the learned potential PET-MAD (16 atoms): 77 s on 16 vCPUs (AMD EPYC).", "r²SCAN+rVV10 relaxation in VASP, 2 runs (16 atoms): 555 to 945 s each on 32 vCPUs (AMD EPYC).", "r²SCAN+rVV10 single points in VASP (16 atoms): 220 s on 16 vCPUs (AMD EPYC)."]}